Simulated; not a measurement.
{"formula": "Fe2MnAl", "space_group": "I4mm", "property": "pair of antisites", "of": {"defect": "Fe and Mn on each other's sites", "charge": 0}, "method": {"name": "r²SCAN supercell, relaxed in a fixed cell", "program": "dft", "known_error": "It wasn't checked against measurement; in seven tests a larger cell changed it by up to 0.34 eV, and may change it by more where the two atoms aren't neighbours or leave their sites."}, "notes": ["Two nearby atoms of unlike elements, from among Al, Fe and Mn, were exchanged in an antiferromagnetic supercell of 64 atoms that repeats every 10.2 Å, and all atoms were relaxed in the fixed cell.", "The remaining notes are on the crystal's structure and ground state.", "r²SCAN puts the magnetic metals Cr, Fe and Co too low in energy beside many of their compounds, so one that has been made can seem unstable, most of all where that element is among its competing phases.", "A non-collinear magnetic order, of which none was calculated, may be lower.", "r²SCAN can give a metal moments that are too large, or that the real one lacks, and can choose the wrong order."], "caution": "The crystal's structure or ground state is in some doubt; see the notes after the results.", "structure": {"cell": {"a": 3.622, "c": 7.718}, "sites": [["Fe", "4b", 0, 0.5, 0], ["Mn", "2a", 0, 0, 0.2472], ["Al", "2a", 0, 0, 0.7485]], "relaxed_in": "r²SCAN", "starting_structure": "a calculated one from the Materials Project"}, "values": {"energy_to_exchange_two_nearby_atoms_eV": 0.11}, "ground_state": {"method": "r²SCAN", "program": "dft", "energy_above_hull_meV_per_atom": 85, "magnetic_order": "antiferromagnetic"}, "notes_on_the_results": {"notes": ["The cheapest pair is Fe–Mn (2.63 Å), whose exchange takes 0.11 eV.", "The mean distance to the atoms that were nearest to each site goes from 2.62 to 2.63 Å with Mn on Fe's site (5 Fe, 3 Mn and 4 Al) and from 2.62 to 2.61 Å with Fe on Mn's site (1 Mn, 7 Fe and 4 Al, which end at 2.53 to 2.69 Å).", "The exchanged atoms' moments: Mn −3.2 μB, against −3.4 on its own site; Fe −2.6 μB, against −2.5 on its own site. Each is counted in a sphere whose size follows the atom's shortest bond, so part of a change can come from that. It has a net moment of 0.09 μB.", "A learned potential (PET-OMat) gave DFT its first guesses, and found no other low minimum by pushing the atoms around this pair, leaving aside any in which it goes back. Also relaxed: Fe–Mn (2.66 Å), 0.07 eV higher; Al–Mn (2.56 Å), 0.13 eV higher; Al–Fe (2.65 Å), 0.51 eV higher; Al–Fe (2.64 Å), 0.52 eV higher.", "The remaining notes are on the crystal's structure and ground state.", "The crystal's structure is within 0.1 Å of space group I4/mmm.", "The crystal's relaxation began in space group Fm-3m with 4 atoms in the primitive cell, and didn't keep that symmetry.", "Another structure of this formula, one from the Materials Project in space group F-43m, lies 71 meV per atom below the crystal."]}, "run_times": {"this_property": ["The learned potential PET-OMat, relaxations of a supercell with an antisite pair (64 atoms, 5 defect positions): 22 s on 16 vCPUs (Intel Xeon).", "r²SCAN relaxation in a fixed cell, 9 runs (64 atoms, 3×3×3 k-mesh, spin-polarised): from 1.9 min (4 steps) to 6.2 min (5 steps) on 16 vCPUs, summing to 28 min.", "r²SCAN single point, 9 runs (spin-polarised): from 12 s (8 atoms, 1,600 k-points) to 6.3 min (64 atoms, 200 k-points) on 16 vCPUs (AMD EPYC), summing to 17 min.", "r²SCAN single point (8 atoms, 216 k-points, spin-polarised): 7 s on 4 vCPUs (AMD EPYC).", "r²SCAN single point, 2 runs (64 atoms, 200 k-points, spin-polarised): 3.9 to 5.0 min each on 32 vCPUs (AMD EPYC).", "Together these used 17 vCPU-hours.", "Its runs, timed or not, include those on the perfect crystal."]}}